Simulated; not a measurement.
{"formula": "BaSrAs2", "space_group": "Cm", "property": "relaxed structure and formation energy", "method": {"name": "r²SCAN+rVV10", "program": "dft"}, "notes": ["A learned potential took the relaxation's first steps, and DFT finished it. No distortion of lower symmetry was looked for, except any that an order of spins or orbitals brings, so the crystal may be unstable against one.", "The hull is built from a list of measured and predicted phases of these elements, in the same method. Most of those were relaxed by a learned potential and then loosely by DFT, which in a few left the potential's cell as it was.", "A label such as As1 counts that element's sites, in the structure's order.", "The formation energy is relative to bcc Ba, fcc Sr (ferromagnetic in r²SCAN+rVV10, unlike the real metal; the moments lower that metal by about 8 meV per Sr atom) and grey As."], "caution": "Some of these results are doubtful; see the notes after them.", "values": {"formation_energy_eV_per_atom": -1.214, "energy_above_hull_meV_per_atom": 88, "cohesive_energy_eV_per_atom": 3.79, "band_gap_eV": 0.0, "states_at_fermi_level_per_eV_per_atom": 0.02, "unenhanced_sommerfeld_coefficient_mJ_per_K2_per_mol_of_atoms": 0.05, "density_g_per_cm3": 5.04, "volume_Å3_per_atom": 30.88, "magnetic_order": "none", "dimensions_of_bonding": 3, "is_polar": true, "nearest_neighbours_Å": {"As–As": 2.5, "Ba–As": 3.15, "Sr–As": 3.15}, "neighbours": {"Ba": "7 As at 3.15 to 3.46 Å and 1 Sr at 3.41 Å", "Sr": "7 As at 3.15 to 3.52 Å and 1 Ba at 3.41 Å", "As1": "1 As at 2.50 Å, 3 Sr (1 at 3.25 and 2 at 3.37 Å) and 4 Ba (2 at 3.26 and 2 at 3.44 Å)", "As2": "1 As at 2.50 Å, 3 Ba (1 at 3.15 and 2 at 3.46 Å) and 4 Sr (2 at 3.15 and 2 at 3.52 Å)"}, "lowest_mixture_of_other_formulas": [{"formula": "Ba2Sr3As4", "space_group": "P2_1/c", "share_of_atoms": 0.45, "formation_energy_eV_per_atom": -1.375, "structure_is_by_analogy": true}, {"formula": "Ba3As4", "space_group": "Fdd2", "share_of_atoms": 0.35, "formation_energy_eV_per_atom": -1.213, "structure_is_by_analogy": true}, {"formula": "SrAs", "space_group": "P-62m", "share_of_atoms": 0.2, "formation_energy_eV_per_atom": -1.297, "structure_is_from": "the Materials Project"}], "energy_above_that_mixture_meV_per_atom": 88}, "structure": {"cell": {"a": 11.451, "b": 4.476, "c": 4.885, "beta": 99.33}, "sites": [["Ba", "2a", 0, 0, 0], ["Sr", "2a", 0.2546, 0, 0.4731], ["As", "2a", 0.5414, 0, 0.5409], ["As", "2a", 0.7211, 0, 0.9087]], "relaxed_in": "r²SCAN+rVV10", "before_relaxation": {"source": "a calculated one from the Alexandria database", "space_group": "Cm", "cell": {"a": 11.636, "b": 4.526, "c": 4.932, "beta": 98.96}, "sites": [["Ba", "2a", 0, 0, 0], ["Sr", "2a", 0.2565, 0, 0.4814], ["As", "2a", 0.5439, 0, 0.5432], ["As", "2a", 0.7218, 0, 0.9147]]}}, "notes_on_the_results": {"notes": ["The states at the Fermi level are averaged over about 0.1 eV. Its bands overlap so little that this average may be what gives it most of them, so they and the Sommerfeld coefficient are only rough.", "Through its 7 As, Ba shares faces with 2 Ba and 2 Sr, edges with 2 Ba and 8 Sr, and corners with 8 Ba. Through its 7 As, Sr shares faces with 2 Ba and 2 Sr, edges with 8 Ba and 2 Sr, and corners with 8 Sr.", "Another structure of this formula, one from OQMD in space group P-62m, lies 85 meV per atom below the crystal. That structure has a formation energy of −1.300 eV per atom and 33.1 Å³ per atom, and is listed with 12 atoms in its primitive cell. On its own mesh of k-points, that structure's gap is 0.5 eV in r²SCAN+rVV10 (a full calculation, which looks between those k-points, may find it up to 1 eV narrower, or closed).", "No moments survive from a start with parallel spins.", "Any gap is under 0.05 eV, as the valence and conduction bands touch or nearly do. They are at most 0.02 eV apart.", "Its bands, in r²SCAN+rVV10, touch or overlap only slightly, and that functional can close a real gap."], "on_the_method": {"known_error": "On compounds with a large volume per atom in our tests, it missed measured formation enthalpies by 0.06 eV per atom and volumes by 1.7% on average. Its competing phases and elements may have used any of our builds. Put on one zero, their energies agreed within 0.13 meV per atom in nine of ten, but about one magnetic run in fifty ended in another state."}}, "run_times": {"relaxation_and_ground_state": ["The learned potential PET-MAD, first guess at the structure, which DFT may not use (4 atoms): 15 s on 4 vCPUs (AMD EPYC).", "r²SCAN+rVV10 single point, 4 runs (4 atoms): from 6 s (100 k-points, light settings) to 14 s (360 k-points) on 4 vCPUs (Intel Xeon), summing to 40 s.", "r²SCAN+rVV10 relaxation (4 atoms, 162 k-points, 6 steps): 18 s on 4 vCPUs (Intel Xeon).", "r²SCAN+rVV10 relaxation (4 atoms, 1,875 k-points, 5 steps): 27 s on 16 vCPUs (AMD EPYC).", "r²SCAN+rVV10 single point with band energies, 2 runs (4 atoms, 384 k-points): 14 s (bands at 1,605 k-points) and 16 s (bands at 490 k-points) on 16 vCPUs.", "r²SCAN+rVV10 single point with band energies (4 atoms, 384 k-points, bands at 15 k-points): 15 s on 4 vCPUs (Intel Xeon).", "Together these used 21 vCPU-minutes."]}}